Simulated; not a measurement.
{"formula": "Cu2HgSiTe3Se", "space_group": "Cm", "property": "relaxed structure and formation energy", "method": {"name": "r²SCAN+rVV10", "program": "dft", "known_error": "On compounds with a large volume per atom in our tests, it missed measured formation enthalpies by 0.06 eV per atom and volumes by 1.7% on average. Its competing phases and elements may have used one too. Put on one zero, their energies agreed within 0.13 meV per atom in nine of ten, but about one magnetic run in fifty ended in another state."}, "notes": ["A learned potential took the relaxation's first steps, and DFT finished it. No distortion of lower symmetry was looked for, except any that an order of spins or orbitals brings, so the crystal may be unstable against one.", "The hull is built from a list of measured and predicted phases of these elements, in the same method. Most of those were relaxed by a learned potential and then loosely by DFT, which in a few left the potential's cell as it was.", "In our tests the cohesive energies of 22 transition metals missed by 0.4 eV per atom on average, and a compound carries its elements' errors in proportion.", "A label such as Te1 counts that element's sites, in the structure's order.", "Our list of phases has no other structure of this formula, so none was compared.", "r²SCAN+rVV10 puts Cu's and Ag's filled d levels too high, so such a compound's gap is typically 0.6 to 1.1 eV too narrow, and can close.", "With spin–orbit coupling a gap in r²SCAN+rVV10 is usually too narrow, so it needn't be nearer the real one than the gap without."], "caution": "Some of these results are doubtful; see the notes after them.", "structure": {"cell": {"a": 8.51, "b": 8.543, "c": 7.121, "beta": 126.05}, "sites": [["Cu", "4b", 0, 0.2365, 0], ["Hg", "2a", 0.5011, 0, 0.4891], ["Si", "2a", 0.0069, 0, 0.4757], ["Te", "2a", 0.6368, 0, 0.2091], ["Te", "4b", 0.1328, 0.2275, 0.7585], ["Se", "2a", 0.0989, 0, 0.2275]], "relaxed_in": "r²SCAN+rVV10", "before_relaxation": {"source": "a calculated one from the Open Quantum Materials Database", "space_group": "Cm", "cell": {"a": 8.634, "b": 8.639, "c": 7.221, "beta": 126.08}, "sites": [["Cu", "4b", 0, 0.2392, 0], ["Hg", "2a", 0.4894, 0, 0.4878], ["Si", "2a", 0.0035, 0, 0.4782], ["Te", "2a", 0.6342, 0, 0.2153], ["Te", "4b", 0.1331, 0.2275, 0.7612], ["Se", "2a", 0.0903, 0, 0.2245]]}}, "values": {"formation_energy_eV_per_atom": -0.172, "energy_above_hull_meV_per_atom": 23, "cohesive_energy_eV_per_atom": 3.18, "band_gap_eV": 0.14, "gap_is_direct": false, "least_direct_gap_eV": 0.26, "density_g_per_cm3": 6.49, "volume_Å3_per_atom": 26.16, "magnetic_order": "none", "formation_energy_with_spin_orbit_eV_per_atom": -0.17, "band_gap_with_spin_orbit_eV": 0.0, "states_at_fermi_level_with_spin_orbit_per_eV_per_atom": 0.002, "dimensions_of_bonding": 3, "is_polar": true, "nearest_neighbours_Å": {"Si–Se": 2.32, "Cu–Se": 2.41, "Si–Te": 2.54, "Hg–Se": 2.77}, "neighbours": {"Cu": "1 Se at 2.41 Å and 3 Te (1 at 2.55, 1 at 2.56 and 1 at 2.57 Å) [CuSeTe₃ tetrahedron, angles 101 to 119°]", "Hg": "1 Se at 2.77 Å and 3 Te (2 at 2.80 and 1 at 2.83 Å) [HgSeTe₃ tetrahedron]", "Si": "1 Se at 2.32 Å and 3 Te (2 at 2.54 and 1 at 2.55 Å) [SiSeTe₃ tetrahedron, angles 100 to 116°]", "Te1": "1 Si at 2.55 Å, 2 Cu at 2.57 Å and 1 Hg at 2.83 Å", "Te2": "1 Si at 2.54 Å, 2 Cu at 2.55 and 2.56 Å and 1 Hg at 2.80 Å", "Se": "1 Si at 2.32 Å, 2 Cu at 2.41 Å and 1 Hg at 2.77 Å"}, "shortest_distances_of_other_pairs_Å": {"Cu–Si": 3.91}, "lowest_mixture_of_other_formulas": [{"formula": "Cu3SiTe4", "space_group": "I-42m", "share_of_atoms": 0.438, "formation_energy_eV_per_atom": -0.115, "structure_is_from": "Alexandria"}, {"formula": "HgTe", "space_group": "F-43m", "share_of_atoms": 0.25, "formation_energy_eV_per_atom": -0.161, "structure_is_from": "the Materials Project"}, {"formula": "SiSe2", "space_group": "P2_1/c", "share_of_atoms": 0.188, "formation_energy_eV_per_atom": -0.504, "structure_is_by_analogy": true}, {"formula": "Cu7Te4", "space_group": "P-3m1", "share_of_atoms": 0.086, "formation_energy_eV_per_atom": -0.071, "structure_is_from": "OQMD"}, {"formula": "Cu4Si", "space_group": "P2_13", "share_of_atoms": 0.039, "formation_energy_eV_per_atom": -0.088, "structure_is_from": "our own calculations"}], "energy_above_that_mixture_meV_per_atom": 23}, "notes_on_the_results": {"notes": ["The values with spin–orbit coupling rest on a further run, with no atom moved. All the others leave it out. The states at the Fermi level that it has with the coupling are averaged over about 0.1 eV, and the mesh of k-points doesn't resolve so few.", "With a gap as narrow as this crystal's, r²SCAN+rVV10 can put the wrong valley lowest, as it does in Ge.", "Through its 3 Te and 1 Se, Cu shares corners with 4 Cu (Cu–Se/Te–Cu 113 to 122°), 4 Hg and 4 Si. Through its 3 Te and 1 Se, Hg shares corners with 8 Cu and 4 Si. Through its 3 Te and 1 Se, Si shares corners with 8 Cu and 4 Hg.", "The formation energy is relative to fcc Cu, solid Hg, diamond Si, trigonal Te and trigonal Se.", "The SiSe₂ in the mixture lies 15 meV per atom below a measured form, which is in space group Ibam (COD 2107125).", "No moments survive from a start with parallel spins.", "The band gap is indirect, from Γ to the zone-boundary point k = (1, 0, −0.5). The least direct gap lies at Γ. Here k is in the reciprocal axes of the conventional cell.", "With spin–orbit coupling any gap is at most 0.05 eV."]}, "run_times": {"relaxation_and_ground_state": ["The learned potential PET-MAD, first guess at the structure, which DFT may not use (8 atoms): 10 s on 4 vCPUs (Intel Xeon).", "r²SCAN+rVV10 single point, 6 runs (8 atoms): from 9 s (60 k-points, light settings) to 31 s (200 k-points) on 4 vCPUs (AMD EPYC), summing to 2.0 min.", "r²SCAN+rVV10 relaxation (8 atoms, 100 k-points, 5 steps): 11 s on 16 vCPUs (AMD EPYC).", "r²SCAN+rVV10 single point with band energies (8 atoms, 5×5×5 k-mesh, bands at 172 k-points): 18 s on 16 vCPUs (AMD EPYC).", "r²SCAN+rVV10 single point with band energies, 2 runs (8 atoms, 5×5×5 k-mesh): 18 s (bands at 10 k-points) and 18 s (bands at 5 k-points) on 4 vCPUs (AMD EPYC).", "r²SCAN+rVV10+SOC single point with band energies, 2 runs (8 atoms, 60 k-points): 17 s (bands at 10 k-points) and 28 s (with a search for the band edges over many further k-points) on 16 vCPUs (AMD EPYC).", "r²SCAN+rVV10+SOC single point with density of states (8 atoms, 100 k-points, 800-point k-mesh for the density of states): 3.2 min on 16 vCPUs (AMD EPYC).", "Together these used 82 vCPU-minutes."]}}